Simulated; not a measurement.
{"formula": "Cu3Sn", "space_group": "P6_3/mmc", "property": "barrier to an atom's migration", "of": {"atom": "Cu", "mechanism": "interstitial", "path": "the easiest that leads in all three directions"}, "method": {"name": "r²SCAN in a supercell, on paths from nudged elastic bands in the learned potential PET-MAD", "program": "The DFT code, with UPET 0.3.1 and ASE 3.30 for the paths"}, "notes": ["The barrier is the least energy, above the lowest form of one isolated interstitial, at which the hops that were found join into one network in three directions. The energy to make the interstitial, its binding to other defects, and zero-point motion are left out.", "The supercell has 48 atoms and repeats every 9.5 Å, with the crystal's lattice held. The interstitial is neutral, since the crystal is a metal.", "The potential's own figures, the hops' lengths and the size corrections come from structures that the learned potential PET-MAD relaxed and DFT didn't. The potential was trained on r²SCAN.", "Each energy has its own size correction, for the strain between the defect and its periodic copies, which the potential finds in a cell of 288 atoms.", "The search follows a limited number of forms and hops, and can miss a lower path.", "Fixed settings of the search for hops, unless a run says otherwise: BFGS relaxes the defect's forms to 0.015 eV/Å or for 150 steps, whichever comes first. Each hop is first relaxed halfway along, in up to 5 of the roomiest ways past the atoms in between. Only hops that may bear on a barrier, and a few more, get a band, by one of those ways. Another way gets one only if its middle lies below that band's top, so a lower way can be missed. A band starts with 5 to 9 images between its ends, and has springs of 1 eV/Å² and the improved tangent. FIRE moves it to 0.3 eV/Å or for 25 steps, and then, with its top image climbing and looser limits for the others, to 0.04 eV/Å or for 80 steps. A band that passes a resting place is split there. A top image that hasn't settled is then moved on its own, by BFGS. A hop is given up if its ends relax to other places, if over 0.12 eV/Å is left on its top image, or if an atom jumps over 2.2 Å between images. In a larger cell BFGS relaxes each form and saddle to 0.01 eV/Å or for 110 steps, with a saddle kept from moving along its band. Any band still running 120 minutes into the search is stopped, and so is any relaxation at 180 minutes.", "Fixed settings of DFT's correction of a hop: it takes up to 10 quasi-Newton steps, which start from the potential's force constants and move no atom over 0.2 Å. They end once the next is predicted to change the energy by under 0.02 eV, or 0.06 after the last that is allowed, and that change is added. A saddle whose first forces reach 0.15 eV/Å (rms) is also tested by a step off it, if any step is left.", "The values leave out spin–orbit coupling.", "The remaining notes are on the crystal's structure and ground state.", "r²SCAN puts grey tin, the reference for Sn, about 0.1 eV per atom too far below white tin, the metal (against the real difference in Mehl et al., arXiv:2010.07168). So a metal's formation energy can be about 0.1 eV too high for each Sn atom, as our fit to measured intermetallics also finds, with a wide scatter. That changes its energy above the hull only where elemental Sn is a competing phase."], "values": {"barrier_in_all_three_directions_eV": 0.34, "hops_calculated_in_DFT": [{"between": "two like forms of the interstitial", "atoms_move_by_Å": [2.25, 0.93, 0.93, 0.84, 0.84], "saddle_above_the_lowest_form_eV": 0.34}, {"between": "two like forms of the interstitial", "atoms_move_by_Å": [2.18, 0.93, 0.93, 0.84, 0.84], "saddle_above_the_lowest_form_eV": 0.34}], "neighbours_of_the_atom_that_moves_farthest": {"at_the_limiting_saddle": "6 Cu at 2.24 to 2.35 Å and 4 Sn at 2.95 to 3.43 Å", "nearest_other_atom_there": "Cu at 3.31 Å"}, "size_correction_in_the_barrier_eV": 0.05, "by_the_learned_potential_alone": {"barrier_in_all_three_directions_eV": 0.37, "energies_along_the_limiting_hop_without_size_correction_eV": [0.0, 0.1, 0.24, 0.32, 0.24, 0.1, 0.01], "limiting_hop_bows_by_Å": 0.4}}, "structure": {"cell": {"a": 5.512, "c": 4.27}, "sites": [["Cu", "6h", 0.8446, 0.6892, 0.25], ["Sn", "2c", "1/3", "2/3", 0.25]], "relaxed_in": "r²SCAN", "starting_structure": "a calculated one from the Materials Project"}, "ground_state": {"method": "r²SCAN", "program": "dft", "energy_above_hull_meV_per_atom": 26, "magnetic_order": "none"}, "notes_on_the_results": {"notes": ["As the potential relaxes it, without DFT, the interstitial is spread out, with 3 Cu atoms off their sites in place of 2, whose sites span 2.57 Å.", "For the interstitial, DFT's energy is that of a structure which the potential relaxed and DFT didn't, since DFT's forces on it were already small. The path also needs 1 other kind of hop, with a lower saddle, which this calculation left to the potential.", "On the potential's interstitial and saddle, r²SCAN found forces of 0.05 eV/Å (rms). Relaxing the saddle in r²SCAN moved atoms by up to 0.08 Å. That took 1 step for the saddle.", "Of 13 candidate hops, the potential has a finished band for 9. With no correction for the cell's size, it has the limiting hop's top at 0.32 eV. The lowest hops that this calculation left to the potential are one in which 5 atoms move together, by 1.98, 1.39, 1.31, 0.93 and 0.84 Å, with its top at 0.07 eV; one in which 5 atoms move together, by 1.39, 1.31, 1.18, 0.93 and 0.84 Å, at 0.07 eV; one in which 6 atoms move together, by 2.56, 1.82, 1.39, 0.93, 0.93 and 0.84 Å, at 0.08 eV. Those with no finished band include one in which 3 atoms move, by 0.93, 0.84 and 0.80 Å, whose roughly relaxed middle lies at 0.04 eV.", "The easiest path, which crosses the crystal in the ab plane, takes 0.05 eV, by a calculation that rests partly on structures which only the potential relaxed.", "In the supercell the potential has 0.07 eV for the saddle that limits its own easiest path, and on the same structures, with no atom moved, a second potential, PET-OMat, has 0.08 eV."]}, "run_times": {"this_property": ["The learned potential PET-MAD, relaxations and nudged elastic bands for an interstitial's hops, then single points of the smaller cell in PET-OMat (49 atoms, at least 9 paths, minima and saddles relaxed again with 289 atoms): 23 min on 16 vCPUs (AMD EPYC).", "The learned potential PET-MAD, finite-difference Hessian to precondition DFT's steps, 3 runs (49 atoms): 33 to 36 s each on 4 vCPUs (Intel Xeon), summing to 1.7 min.", "r²SCAN single point, 5 runs (49 atoms, 108 k-points): 2.6 to 3.2 min each on 16 vCPUs (AMD EPYC), summing to 14 min.", "Together these used 10 vCPU-hours."]}}